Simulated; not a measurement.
{"molecule": "ZnEt2(py)", "what": "The cross section and rate for the ionisation of diethyl(pyridine)zinc by electrons, with its polarisability, in the gas", "formula": "C9H15NZn", "ligands": {"Et": "ethyl", "py": "pyridine"}, "about": "Each species is calculated as one molecule in vacuum, in its lowest form found. Molecules are chosen to fill series, and some have never been made.", "series": ["The ions of Zn(py)X2, in the gas", "The ions of ZnEt2L (L neutral), in the gas"], "method": {"structure": "The lowest form found of the neutral, a singlet, from starts that the learned potential OrbMol-v2 proposed. It was relaxed in ωB97X-D3(BJ), in PySCF.", "cross_section": "The binary-encounter-Bethe (BEB) model of Kim and Rudd (Phys. Rev. A 50, 3954), a formula with no fitted constant, on the binding and kinetic energies of Hartree–Fock orbitals from PySCF 2.15.1. Those are in def2-TZVP. The level with the largest share (100%) of the orbital that ωB97X-D3(BJ)'s ion lacks is moved to ωB97M-V's vertical ionisation energy, as is any that lies above that, and the others keep Hartree–Fock's energies, which are often too deep. The rates depend strongly on those levels, so they're rougher than the peak. It's the total over all the ions that a collision gives, but leaves out excitation followed by autoionisation. Orbitals of like energies are listed together. Atoms beyond Ne have that basis uncontracted, and SBKJC core potentials, after Huo and Kim (Chem. Phys. Lett. 319, 576). Ionisation from those cores is left out.", "on_G₀W₀'s_levels": "The same sum, on ωB97X-D3(BJ)'s orbitals in that basis, with their binding energies from PySCF's G₀W₀ (density-fitted, by analytic continuation), and with no level moved. Each estimates a band of the photoelectron spectrum, without spin–orbit coupling, though beyond about 20 eV a real band often breaks up into satellites. Levels that DFT puts deeper than 40 eV only keep DFT's energies, and are marked so. A level's make-up is Löwdin's, in the free atoms' orbitals.", "dipole_and_polarisability": "ωB97M-V without its VV10 term, in PySCF, with all electrons in x2c-TZVPPall and diffuse functions. The polarisability is the electronic part alone, from the dipole in small static fields."}, "checks_against_measurements": ["On 13 measured peak cross sections of main-group molecules (etchants, CO2 and halides of Si, Ga, Ge and Sn), BEB on Hartree–Fock's levels is off by a mean of 1.54 Å² (20.6%), and it misses the limits that were set beforehand (20% in values, 50% in their differences, and 85% of those with the right sign). Its mean signed error is -9.8%, and its largest is 3.71 Å². Its differences between related molecules are 38% off, and 10 of the 11 that are clearly not zero have the right sign. On those 13, BEB on G₀W₀'s levels is off by 22.7%, and misses the limits too. On 7 more (alcohols, oxides of nitrogen and C2H2), which are too few to judge, the two are off by 12.5% and 20.6%, or 16.1% and 19.5% with a rough value for SiMe4.", "The rates, and the cross sections away from the peak, aren't checked.", "On 240 measured photoelectron bands up to 20 eV, of 50 small closed-shell molecules with no metal (matched in order), G₀W₀ is off by a mean of 0.24 eV (1.6%) and at most 1.0 eV, which passes the limit of 3% that was set beforehand. On 58 measured first bands of closed shells, many with heavy atoms, G₀W₀ is off by a mean of 0.15 eV (1.3%) and at most 0.5 eV, which passes the limit of 3% that was set beforehand. Radicals' aren't checked.", "On 16 measured polarisabilities (of hydrides, halides, three metallocenes and OsO4), ωB97M-V is off by a mean of 0.31 Å³ (3.6%), which passes the limit of 6% that was set beforehand, as do its trends. It had no case like this one, so this counts as unchecked."], "vertical_ionisation_energy_eV": {"ωB97M-V": 7.82, "PBE0-D3(BJ)": 7.5, "r²SCAN-D4": 7.36, "B2GP-PLYP-D3(BJ)": 7.68}, "Hartree–Fock_orbitals_[binding_eV,kinetic_eV,electrons]": [[8.5, 33.6, 2, "moved to the ionisation energy"], [9.7, 41.2, 2], [10.1, 28.8, 2], [11.2, 32.3, 2], [12.2, 28.9, 4], [12.8, 33.1, 4], [12.9, 46.2, 2], [14.6, 30.3, 4], [14.7, 32.8, 2], [15.2, 26.1, 2], [15.2, 29.1, 2], [15.6, 29.0, 2], [16.6, 39.4, 2], [16.9, 33.1, 2], [18.3, 36.0, 2], [18.7, 46.2, 2], [19.5, 244.1, 2], [19.9, 287.4, 6], [20.0, 226.9, 2], [20.5, 112.1, 2], [21.5, 43.7, 2], [21.8, 64.8, 2], [24.0, 42.5, 4], [26.5, 34.9, 4], [28.8, 43.8, 2], [30.3, 44.5, 2], [35.1, 49.2, 2], [104.5, 151.2, 6], [156.7, 79.2, 2], [305.8, 435.9, 18], [424.5, 601.9, 2]], "BEB_cross_section_Å²": {"8 eV": 0.0385, "10 eV": 0.547, "12 eV": 1.58, "15 eV": 4.11, "20 eV": 9.47, "30 eV": 17.5, "50 eV": 24.5, "70 eV": 26.1, "100 eV": 25.6, "200 eV": 20.7, "500 eV": 12.5, "1000 eV": 7.72}, "its_peak": {"eV": 76, "Å²": 26.2}, "BEB_rate_coefficient_for_Maxwellian_electrons_m³_per_s": {"kT = 2 eV": {"value": 9.2e-16, "with_the_methods'_highest_and_lowest_ionisation_energies": [9.2e-16, 1.1e-15]}, "kT = 3 eV": {"value": 6.2e-15, "with_the_methods'_highest_and_lowest_ionisation_energies": [6.2e-15, 6.9e-15]}, "kT = 5 eV": {"value": 3.6e-14, "with_the_methods'_highest_and_lowest_ionisation_energies": [3.6e-14, 3.8e-14]}, "kT = 10 eV": {"value": 1.8e-13, "with_the_methods'_highest_and_lowest_ionisation_energies": [1.8e-13, 1.9e-13]}}, "on_G₀W₀'s_levels": {"G₀W₀_levels_[binding_eV,kinetic_eV,electrons,make-up]": [[8.0, 35.8, 2, "79% C 2p"], [9.0, 54.7, 2, "47% C 2p"], [10.2, 31.0, 2, "97% C 2p"], [11.3, 34.8, 4, "59% C 2p, 24% H 1s"], [11.6, 33.0, 2, "50% C 2p, 46% H 1s"], [11.6, 45.7, 2, "34% N 2p, 34% C 2p"], [11.9, 43.0, 2, "74% C 2p"], [12.0, 34.4, 2, "74% C 2p, 22% H 1s"], [13.5, 39.7, 2, "61% C 2p, 30% H 1s"], [13.6, 57.7, 2, "57% C 2p, 27% H 1s"], [13.7, 26.9, 2, "66% C 2p, 30% H 1s"], [14.1, 42.0, 2, "60% C 2p, 29% H 1s"], [14.1, 55.7, 2, "57% C 2p, 28% H 1s"], [14.4, 104.4, 2, "49% C 2p, 27% Zn 3d"], [14.8, 115.4, 2, "42% C 2p, 29% Zn 3d"], [15.1, 233.1, 6, "75% Zn 3d"], [15.1, 267.0, 2, "88% Zn 3d"], [15.4, 210.4, 2, "67% Zn 3d"], [15.5, 69.7, 2, "60% C 2p, 21% H 1s"], [16.7, 36.4, 2, "42% C 2p, 38% H 1s"], [16.8, 43.7, 2, "75% C 2p"], [18.3, 29.1, 2, "54% C 2p, 25% H 1s"], [19.1, 35.4, 2, "39% C 2s, 37% H 1s"], [19.2, 39.9, 2, "37% C 2s, 35% H 1s"], [21.1, 43.0, 4, "42% C 2p, 29% C 2s"], [23.0, 35.3, 4, "60% C 2s, 30% H 1s"], [24.8, 44.7, 2, "59% C 2s"], [25.8, 45.7, 2, "54% C 2s, 26% C 2p"], [29.7, 49.7, 2, "37% N 2s, 35% C 2s"], [88.9, 150.5, 6, "100% Zn 3p", "DFT's"], [136.2, 78.8, 2, "99% Zn 3s", "DFT's"], [279.8, 435.5, 18, "99% C 1s", "DFT's"], [393.2, 601.3, 2, "100% N 1s", "DFT's"]], "BEB_cross_section_Å²": {"8 eV": 0.00296, "10 eV": 0.553, "12 eV": 1.65, "15 eV": 4.71, "20 eV": 10.5, "30 eV": 19.2, "50 eV": 26.6, "70 eV": 28.4, "100 eV": 27.9, "200 eV": 22.9, "500 eV": 13.9, "1000 eV": 8.63}, "its_peak": {"eV": 78, "Å²": 28.5}, "BEB_rate_coefficient_for_Maxwellian_electrons_m³_per_s": {"kT = 2 eV": 9.7e-16, "kT = 3 eV": 6.7e-15, "kT = 5 eV": 4e-14, "kT = 10 eV": 2e-13}, "agreement": "Its first level, at 7.99 eV, is 2% above ωB97M-V's vertical ionisation energy. Its peak is 9% above that on Hartree–Fock's levels, and its rate at kT = 3 eV is 9% above theirs."}, "in_ωB97M-V": {"dipole_moment_D": 5.12, "mean_polarisability_Å³": 21.1}, "atoms_in_ωB97X-D3(BJ)_Å": "Zn 0.000 0.000 0.000; C -1.221 -1.231 2.401; C -0.459 0.019 1.930; H -1.444 -1.220 3.484; H -2.187 -1.337 1.880; H -0.659 -2.162 2.203; H -1.061 0.917 2.157; H 0.462 0.140 2.534; C 1.357 1.059 -2.410; C -0.006 0.556 -1.904; H 1.345 1.339 -3.480; H 2.152 0.303 -2.289; H 1.692 1.951 -1.853; H -0.349 -0.284 -2.540; H -0.763 1.346 -2.055; C 2.034 -2.219 1.030; C 2.915 -3.298 1.031; C 3.176 -3.945 -0.176; C 2.544 -3.491 -1.333; C 1.681 -2.402 -1.236; N 1.435 -1.781 -0.080; H 1.791 -1.678 1.949; H 3.384 -3.621 1.964; H 3.862 -4.796 -0.214; H 2.716 -3.969 -2.301; H 1.163 -2.002 -2.112", "run_times": ["ωB97X-D3(BJ) relaxations of a neutral species, with its vibrations, and its single points in four functionals and with spin–orbit coupling, and its ions at that structure, its Hartree–Fock orbitals and its dipole in small fields, in PySCF (26 atoms): 1,313 s on 16 vCPUs (AMD EPYC).", "ωB97X-D3(BJ) single points of a neutral and its cation, with the neutral's Hartree–Fock orbitals and G0W0 levels, in PySCF (26 atoms): 260 s on 16 vCPUs (Intel Xeon)."]}